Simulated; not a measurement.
{"material": "amorphous Al₂O₃", "defect": "Mn in place of Al", "method": "These results are calculated by density functional theory, in the hybrid HSE06 unless a key names another functional. The film is modelled by 6 periodic cells, with no surface, which were chosen from 8 for a low energy and a wide gap. First the learned potential PET-MAD-S 1.6 quenched them from the melt at about 60 K/ps, with springs to keep hot anions from pairing. r²SCAN then aged each by keeping whichever of over 100 local disturbances lowered it, and r²SCAN+rVV10 relaxed it to zero stress. Plain r²SCAN then relaxed its atoms once more. Each site is a random Al atom of a cell. The film only relaxes about the defect, and isn't melted or annealed with it, so an impurity that was there during growth may be bonded otherwise. Our plane-wave PAW DFT code relaxed each charge at fixed volume and spin, first in r²SCAN (500 eV) from distorted starts and from the neighbouring charges' structures, and then in HSE06 (450 eV) from the best of those, at the k-point (¼, ¼, ¼), with Γ too for the band edges. Spin–orbit coupling and zero-point motion are left out. Charged cells have Kumagai and Oba's correction, and vertical levels that of Gake et al., both in our own code, with the film's dielectric constants from perturbation theory in r²SCAN, at Γ in one to three of its cells.", "known_error": "In our tests, mostly on vacancies, H and main-group guests in oxides and nitrides, a site's thermodynamic level in HSE06 moved by 0.05 eV in VASP at the same structures (root mean square), by 0.2 in a cell four times as large, and by 0.2 with 60% more starts, which moved a mean of six sites by 0.1. Most hardly moved, and a few by 1 eV or more. Those starts moved HSE06's vertical levels by 0.4 eV, and formation energies in both HSE06 and r²SCAN by 0.2, apart from two sites in Si₃N₄. Where we compared them, HSE06's gaps of such cells lay from about 1.5 eV under measured ones (SiO₂ and AlN) to about 1 over (Nb₂O₅), so whether a level near an edge is in a real film's gap isn't settled.", "check_against_measurements": "In HSE06, eleven vertical levels in amorphous oxides were 0.9 eV from measured absorption, photoemission and detrapping energies (root mean square), which misses our bar of 0.6, though an absorption also has the attraction that these leave out. The error in a change was 1.2 eV, against 2.1 for predicting none. HSE06's thermodynamic levels in two silicate glasses failed against redox potentials in melts: under 80% of pairs were in order, and changes were worse than predicting none. A melt compensates each charge and these cells don't, and the errors follow the defect's charge, by about 1 eV for each unit.", "definitions": "A level is the Fermi level at which two relaxed charges are equal in energy, whatever barrier lies between them. A vertical level keeps the atoms of its first charge, and has no attraction between electron and hole. Each method's edges are its own highest filled and lowest empty levels of the same cell with nothing added. They can be tail states, and they and the film's own traps can lie on the miscoordinated atoms that a fast quench leaves. U is the level at which a charge gains an electron less that at which it loses one. It is given only at sites where every carrier is on or beside the defect, and the spin on the Mn changes in both steps with no bond between anions made or broken, so its mean needn't be the difference of the mean levels. A carrier counts as spread if under about half of it lies in a sphere of 15 atoms' volume. So small a cell can't hold a shallow, hydrogen-like state. A state with no unpaired electron is spin-restricted. Each method has its own state of each charge, which is the lowest that it found, except that one with a spread carrier has to be 0.7 eV lower to count, and one with a carrier trapped elsewhere 0.5 eV. Charges that weren't tried can be lower, as the film itself can trap further carriers. A bond is any contact within 0.45 Å of the covalent radii's sum that no third atom bridges at over 80°. Formation energies have the Fermi level at the method's own valence edge, and exchange atoms with δ-Mn and fcc Al. They leave out what the glass itself gained, where undoing the defect shows a gain. If the Mn held all the change, its formal valence would be the charge plus 3. An atom's spin or share is that in its Voronoi cell.", "charges_tried": ["+2", "+1", "0", "−1"], "site": "2 of 6", "place_angstrom": [7.21, 7.86, 8.08], "bonds_of_the_Al_that_was_there_in_r2scan": "O at 1.78, O at 1.84, O at 1.85, O at 1.88, O at 1.93 Å", "the_host_cells_atoms_by_number_of_bonds_in_r2scan": {"Al": {"4": 15, "5": 23, "6": 6}, "O": {"3": 53, "4": 13}}, "structure_before_relaxing_made_from_the_r2scan_host": {"lattice_angstrom": [[10.613, 0.201, -0.081], [0.205, 10.437, 0.081], [-0.082, 0.079, 10.507]], "positions_angstrom": {"Al1": [0.09, 1.56, 0.84], "Al2": [10.36, 4.73, 2.03], "Al3": [6.08, 9.12, 5.41], "Al4": [9.08, 7.19, 0.72], "Al5": [10.92, 10.19, 6.19], "Al6": [1.1, 4.56, 4.69], "Al7": [6.62, 8.23, 0.24], "Al8": [9.06, 8.56, 5.36], "Al9": [1.17, 6.33, 0.69], "Al10": [4.14, 3.89, 6.07], "Al11": [7.08, 5.2, 1.77], "Al12": [8.58, 2.74, 2.85], "Al13": [2.58, 0.48, 10.49], "Al14": [9.51, 4.34, 10.03], "Al15": [2.22, 7.5, 3.26], "Al16": [2.23, 0.08, 2.8], "Al17": [2.49, 2.92, 2.47], "Al18": [5.13, 1.25, 6.06], "Al19": [0.53, 5.56, 7.91], "Al20": [8.42, 10.6, 7.16], "Al21": [1.73, 3.21, 9.79], "Al22": [7.7, 0.56, 4.2], "Al23": [4.94, 3.39, 0.65], "Al24": [4.23, 6.46, 1.15], "Al25": [4.42, 6.78, 4.52], "Al26": [8.57, 10.39, 1.24], "Al27": [3.4, 0.84, 7.99], "Al28": [3.11, 9.39, 5.75], "Al29": [7.22, 7.48, 3.51], "Al30": [3.38, 5.25, 9.05], "Al31": [4.31, 8.61, 8.99], "Al32": [5.32, 0.55, 1.58], "Al33": [9.28, 2.84, 5.79], "Al34": [1.35, 7.0, 5.89], "Al35": [0.6, 8.96, 0.97], "Al36": [8.89, 1.88, 8.99], "Al37": [0.77, 8.59, 8.83], "Al38": [8.07, 4.79, 7.88], "Al39": [5.87, 0.5, 9.29], "Al40": [1.98, 2.05, 5.36], "Al41": [5.67, 2.74, 3.42], "Al42": [5.21, 6.2, 7.2], "Al43": [8.29, 5.3, 4.63], "O44": [8.32, 8.74, 7.01], "O45": [2.55, 9.13, 3.89], "O46": [5.61, 7.96, 4.1], "O47": [4.9, 7.86, 0.37], "O48": [7.68, 9.16, 4.2], "O49": [2.32, 1.61, 3.64], "O50": [1.3, 4.11, 2.92], "O51": [4.42, 4.56, 7.69], "O52": [2.65, 3.84, 5.13], "O53": [8.09, 3.51, 9.12], "O54": [4.93, 5.49, 5.53], "O55": [3.56, 0.18, 1.6], "O56": [6.92, 5.65, 3.52], "O57": [7.93, 7.68, 9.81], "O58": [6.89, 6.04, 7.9], "O59": [4.64, 10.19, 5.4], "O60": [0.76, 0.08, 1.77], "O61": [8.58, 7.0, 4.72], "O62": [9.1, 1.82, 7.19], "O63": [3.36, 1.94, 6.51], "O64": [9.35, 4.43, 3.54], "O65": [6.83, 9.94, 0.89], "O66": [7.57, 0.63, 8.7], "O67": [8.4, 4.39, 6.17], "O68": [5.33, 2.82, 5.15], "O69": [6.1, 9.01, 8.99], "O70": [10.71, 7.76, 10.08], "O71": [4.14, 6.87, 8.51], "O72": [3.13, 7.54, 5.64], "O73": [3.75, 6.57, 2.88], "O74": [10.49, 2.8, 9.6], "O75": [10.85, 8.54, 5.49], "O76": [1.85, 2.16, 0.93], "O77": [9.48, 8.92, 1.32], "O78": [8.15, 2.31, 4.53], "O79": [1.4, 6.33, 4.22], "O80": [1.78, 4.55, 8.55], "O81": [2.77, 6.14, 10.64], "O82": [0.5, 5.4, 6.19], "O83": [0.35, 2.83, 5.37], "O84": [1.73, 7.82, 1.67], "O85": [5.88, 7.9, 6.69], "O86": [1.59, 0.27, 5.76], "O87": [7.36, 7.29, 1.71], "O88": [10.36, 6.49, 1.81], "O89": [0.6, 4.6, 0.35], "O90": [8.48, 0.91, 2.59], "O91": [5.16, 1.19, 7.84], "O92": [9.6, 5.42, 8.55], "O93": [9.32, 0.88, 0.03], "O94": [9.36, 10.47, 5.44], "O95": [4.26, 3.12, 2.33], "O96": [1.21, 7.22, 7.77], "O97": [6.96, 3.41, 2.33], "O98": [9.81, 3.02, 1.61], "O99": [6.74, 0.37, 5.86], "O100": [2.28, 1.61, 9.1], "O101": [5.49, 5.13, 0.93], "O102": [5.94, 1.0, 3.18], "O103": [5.6, 1.76, 0.26], "O104": [8.56, 5.19, 0.74], "O105": [3.3, 9.5, 7.62], "O106": [3.5, 3.78, 10.14], "O107": [4.25, 10.33, 9.73], "O108": [1.6, 9.6, 10.1], "O109": [10.49, 9.99, 7.86], "Mn110": [7.21, 7.86, 8.08]}}, "gap_in_hse06_ev": 5.55, "gap_in_r2scan_ev": 4.45, "levels": [{"charges": "+2/+1", "above_valence_edge_in_hse06_ev": 0.42, "below_conduction_edge_in_hse06_ev": 5.13, "above_valence_edge_in_r2scan_ev": -0.3, "notes_on_hse06": ["Here a carrier lies mainly on the film's atoms beyond the defect's first neighbours at charge +2, in a trap that the film has anyway or that the defect made."]}, {"charges": "+1/0", "above_valence_edge_in_hse06_ev": 1.06, "below_conduction_edge_in_hse06_ev": 4.49, "above_valence_edge_in_r2scan_ev": 0.82}, {"charges": "0/−1", "above_valence_edge_in_hse06_ev": 2.79, "below_conduction_edge_in_hse06_ev": 2.76, "above_valence_edge_in_r2scan_ev": 2.34}], "vertical_levels": [{"from_charge": "+1", "to_charge": "0", "above_valence_edge_in_hse06_ev": 2.78, "below_conduction_edge_in_hse06_ev": 2.78}, {"from_charge": "0", "to_charge": "+1", "above_valence_edge_in_hse06_ev": -0.27, "below_conduction_edge_in_hse06_ev": 5.82, "notes_on_hse06": ["Here it lies within the valence band."]}, {"from_charge": "0", "to_charge": "−1", "above_valence_edge_in_hse06_ev": 5.14, "below_conduction_edge_in_hse06_ev": 0.42}, {"from_charge": "−1", "to_charge": "0", "above_valence_edge_in_hse06_ev": 0.9, "below_conduction_edge_in_hse06_ev": 4.65}], "u_by_charge_in_hse06_ev": {"0": 1.73}, "states_in_hse06": [{"charge": "+2", "unpaired_electrons": 2, "carriers": "some trapped elsewhere in the film", "lowest_of_the_charges_tried_at_fermi_levels": "below 0.42 eV", "formation_energy_in_r2scan_ev": 2.78, "correction_included_in_hse06_ev": 0.94, "bonds_of_the_added_Mn": "O at 1.76, O at 1.81, O at 1.87, O at 1.87, O at 1.93 Å", "atoms_with_most_spin": [{"atom": "Mn110", "spin": 2.87}, {"atom": "O88", "spin": -0.57, "from_the_added_atom_angstrom": 5.5, "bonds": "Al at 1.82, Al at 1.89, Al at 1.93 Å"}, {"atom": "O89", "spin": -0.39, "from_the_added_atom_angstrom": 5.5, "bonds": "Al at 1.79, Al at 1.87, Al at 1.88 Å"}], "other_minima": [{"uncorrected_energy_over_this_in_hse06_ev": 0.0, "unpaired_electrons": 4}], "unpaired_electrons_tried_in_either_method": [0, 2, 4], "starts": {"HSE06": 4, "r²SCAN": 19}, "largest_force_ev_per_angstrom": 0.02, "relaxed_positions_of_atoms_that_moved_over_0.15_angstrom": {"Al10": [4.1, 3.93, 5.92], "Al13": [2.61, 0.26, 10.55], "Al15": [2.47, 7.43, 3.32], "Al17": [2.48, 2.99, 2.61], "Al21": [1.88, 3.1, 9.78], "Al24": [4.31, 6.44, 0.97], "Al25": [5.14, 6.35, 3.92], "Al29": [7.37, 7.64, 3.39], "Al42": [4.47, 6.57, 6.81], "O46": [5.71, 7.99, 3.98], "O51": [3.94, 4.86, 7.39], "O52": [2.72, 3.7, 4.88], "O54": [4.85, 5.52, 5.34], "O56": [6.78, 5.71, 3.46], "O60": [1.03, 0.1, 1.54], "O64": [9.16, 4.47, 3.48], "O72": [3.11, 7.57, 5.99], "O73": [3.91, 6.5, 2.71], "O76": [1.85, 2.45, 1.0], "O79": [1.6, 6.32, 4.3], "O80": [1.66, 4.53, 8.73], "O89": [0.4, 4.81, 0.49], "O100": [2.24, 1.45, 9.23], "O106": [3.64, 3.75, 9.92], "O108": [1.78, 9.32, 10.07], "Mn110": [7.05, 7.74, 7.98]}}, {"charge": "+1", "unpaired_electrons": 3, "carriers": "on or beside the defect", "lowest_of_the_charges_tried_at_fermi_levels": "above 0.42 eV and below 1.06 eV", "formation_energy_in_r2scan_ev": 2.48, "correction_included_in_hse06_ev": 0.33, "bonds_of_the_added_Mn": "O at 1.75, O at 1.81, O at 1.88, O at 1.88, O at 1.93 Å", "atoms_with_most_spin": [{"atom": "Mn110", "spin": 2.87}], "unpaired_electrons_tried_in_either_method": [1, 3], "starts": {"HSE06": 1, "r²SCAN": 15}, "largest_force_ev_per_angstrom": 0.013, "relaxed_positions_of_atoms_that_moved_over_0.15_angstrom": {"Al15": [2.47, 7.43, 3.29], "Al24": [4.27, 6.44, 0.95], "Al25": [5.14, 6.34, 3.91], "Al29": [7.37, 7.63, 3.39], "Al42": [4.48, 6.58, 6.83], "O45": [2.67, 9.05, 3.97], "O46": [5.72, 7.98, 3.99], "O51": [4.07, 4.84, 7.45], "O52": [2.68, 3.74, 4.98], "O54": [4.81, 5.53, 5.34], "O56": [6.79, 5.7, 3.47], "O64": [9.19, 4.47, 3.45], "O72": [3.11, 7.57, 6.03], "O73": [3.92, 6.5, 2.69], "O79": [1.63, 6.33, 4.29], "Mn110": [7.07, 7.75, 8.01]}}, {"charge": "0", "unpaired_electrons": 4, "carriers": "on or beside the defect", "lowest_of_the_charges_tried_at_fermi_levels": "above 1.06 eV and below 2.79 eV", "formation_energy_in_r2scan_ev": 3.3, "bonds_of_the_added_Mn": "O at 1.87, O at 1.91, O at 1.94, O at 1.96, O at 1.96 Å", "atoms_with_most_spin": [{"atom": "Mn110", "spin": 3.72}], "unpaired_electrons_tried_in_either_method": [0, 2, 4], "starts": {"HSE06": 1, "r²SCAN": 14}, "largest_force_ev_per_angstrom": 0.038, "relaxed_positions_of_atoms_that_moved_over_0.15_angstrom": {"O58": [6.81, 5.86, 7.92]}}, {"charge": "−1", "unpaired_electrons": 5, "carriers": "on or beside the defect", "lowest_of_the_charges_tried_at_fermi_levels": "above 2.79 eV", "formation_energy_in_r2scan_ev": 5.64, "correction_included_in_hse06_ev": 0.08, "bonds_of_the_added_Mn": "O at 1.94, O at 1.99, O at 2.06, O at 2.12, O at 2.46 Å", "atoms_with_most_spin": [{"atom": "Mn110", "spin": 4.61}], "unpaired_electrons_tried_in_either_method": [1, 3, 5], "starts": {"HSE06": 1, "r²SCAN": 14}, "largest_force_ev_per_angstrom": 0.037, "relaxed_positions_of_atoms_that_moved_over_0.15_angstrom": {"Al3": [6.14, 9.11, 5.76], "Al4": [9.1, 7.19, 0.93], "Al8": [9.06, 8.65, 5.15], "Al20": [8.35, 10.67, 7.03], "Al25": [4.47, 6.85, 4.66], "Al31": [4.48, 8.6, 8.48], "Al42": [5.16, 6.13, 7.35], "O44": [7.93, 8.87, 6.59], "O46": [5.79, 7.96, 4.42], "O47": [5.04, 7.88, 0.82], "O48": [7.88, 9.2, 3.89], "O57": [8.02, 7.67, 10.06], "O58": [6.82, 5.85, 7.83], "O69": [6.14, 9.02, 9.14], "O71": [4.11, 6.83, 8.68], "O73": [3.81, 6.6, 3.04], "O81": [2.81, 6.07, 10.81], "O85": [5.42, 7.99, 6.97], "O87": [7.46, 7.2, 1.84], "O99": [6.71, 0.48, 5.74], "O105": [3.18, 9.53, 7.52], "O107": [4.22, 10.26, 9.58], "O109": [10.36, 9.85, 7.82], "Mn110": [7.54, 7.74, 8.18]}}]}